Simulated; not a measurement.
{"formula": "PdAl", "space_group": "Pm-3m", "property": "relaxed structure and ground state", "method": {"name": "r²SCAN", "program": "ABINIT 10.8.3", "in_general": "The crystal is relaxed with density functional theory in ABINIT, a plane-wave PAW code, using r²SCAN, a meta-GGA functional, with spin. DFT starts from a learned potential's guess (PET-MAD or PET-OMat) where that lies near the starting structure, and from the starting structure too where the guess goes far. A few collinear magnetic orders are tried wherever a moment survives, and the relaxation keeps the starting symmetry unless such an order lowers it. All this is at 0 K, for perfectly ordered crystals, without zero-point energy, spin–orbit coupling, a Hubbard U or long-range dispersion forces. ABINIT's PAW files are the JTH set, which was made with PBE."}, "structure": {"cell": {"a": 3.059}, "sites": [["Pd", "1a", 0, 0, 0], ["Al", "1b", 0.5, 0.5, 0.5]], "relaxed_in": "r²SCAN", "starting_structure": "a calculated one from the Materials Project", "before_relaxation": {"space_group": "Pm-3m", "cell": {"a": 3.051}, "sites": [["Pd", "1a", 0, 0, 0], ["Al", "1b", 0.5, 0.5, 0.5]]}}, "values": {"volume_Å3_per_atom": 14.31, "density_g_per_cm3": 7.74, "formation_energy_eV_per_atom": -0.877, "band_gap_eV": 0.0, "magnetic_order": "none"}, "notes_on_the_results": {"notes": ["Relaxed PdAl: space group Pm-3m, 2 atoms in the primitive cell, 14.31 Å³ per atom, 7.74 g/cm³", "Neighbours: Pd has 8 Al at 2.65 Å and 6 Pd at 3.06 Å. Al has 8 Pd at 2.65 Å and 6 Al at 3.06 Å.", "Formation energy: −0.877 eV per atom, from fcc Pd (space group Fm-3m, ferromagnetic in r²SCAN, unlike the real metal; the moments lower it by about 10 meV per atom) and fcc Al (space group Fm-3m).", "Magnetism: no moments. No lower state came from starting with parallel spins.", "Band gap (r²SCAN): none, so it is a metal. The density of states at the Fermi level, averaged over about 0.1 eV, is 0.29 per eV per atom."]}, "run_times": {"this_calculation": ["ABINIT, r²SCAN single point, 3 runs (2 atoms, light settings): from 30 s (1,372 k-points) to 49 s (1,372 k-points, spin-polarised) on 16 vCPUs (AMD EPYC), summing to 2.1 min.", "The learned potential PET-OMat, finite-difference Hessian to precondition DFT's relaxation, 2 runs (2 atoms): 8 to 9 s each on 4 vCPUs (AMD EPYC).", "ABINIT, r²SCAN relaxation, 2 runs (2 atoms, 2 steps): 44 s (3,456 k-points) and 57 s (13×13×13 k-mesh) on 16 vCPUs (AMD EPYC).", "ABINIT, r²SCAN single point with band energies (2 atoms, 1,458 k-points, bands at 140 k-points): 32 s on 16 vCPUs (AMD EPYC).", "Together these used 70 vCPU-minutes."]}}